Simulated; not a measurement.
{"material": "amorphous Sm₀.₆Y₀.₄O₁.₅ on GaN", "family": "amorphous insulators on GaN and silicon carbide", "design": {"channel": "GaN", "host": "Sm", "guest": "Y", "share": 0.4, "nitrogen": 0}, "what": "one cell of amorphous Sm₀.₆Y₀.₄O₁.₅", "formula": "Sm24Y16O60", "method": "Quenched from the melt with the learned potential PET-MAD, which also gave the vibrations, and relaxed with its cell in r²SCAN (our DFT code). The gap with vibrations is from one snapshot, so its difference from the gap at rest is noisy. A gap is at Γ. It passes over one filled level for every 20 anions, and up to as many empty ones that are spread over fewer than ten atoms. The optical permittivity is from r²SCAN in VASP.", "check_against_measurements": {"summary": "Barriers for holes were compared with 18 photoemission values from three groups, mostly of simple oxides on GaN. A change of insulator within one group's values was 0.63 eV off, against 1.03 eV for predicting no change, but among the metal oxides alone it was hardly better than predicting no change. Barriers for electrons failed the same check (1.6 eV off, no better than no change), and oxynitrides, the interface's own dipole and the other properties are unchecked.", "properties": {"barrier for holes": {"bar": "missed, with an error in a change of 0.63 eV, where 0.5 was allowed and predicting no change gives 1.03", "least_change_taken_as_resolved": "0.65 eV"}}, "failed": {"barrier for electrons": "an error in a change of 1.63 eV, against a bar of 0.50 and 1.60 for predicting no change"}}, "caveats": ["The learned potential treated Sm as Y. DFT has Sm with its 4f shell in the core, so the edges leave out any 4f levels.", "The hybrid's gaps of these glasses can miss those of real films by about 2 eV either way. Silica's is 9.9 eV against a measured 8.9 (Afanas'ev and Stesmans, 2000), and MgO's barriers on GaN are 2.3 eV for holes and 0.1 for electrons, against a measured 1.2 and 2.8 (Supardan and colleagues, 2019)."], "caution": "Some of these results are doubtful; see the notes after them.", "quench_ps": 14.1, "partly_crystallised": false, "density_g_cm3": 6.18, "optical_permittivity_zz": 3.944, "gap_ev": {"r2scan": 3.683, "hse06": 4.636, "dielectric_dependent_pbe0": 5.398, "dielectric_dependent_pbe0_with_vibrations": 4.91}, "cations": {"Sm": {"anions_around": 5.958, "median_bond_angstrom": 2.346}, "Y": {"anions_around": 6.062, "median_bond_angstrom": 2.295}}, "largest_force_left_ev_angstrom": 0.057, "structure_from_learned_potential": {"lattice_angstrom": [[11.57, 0.0, 0.0], [0.0, 11.57, 0.0], [0.0, 0.0, 11.57]], "sites_fractional": [["Y", 0.1523, 0.9133, 0.6778], ["Y", 0.2718, 0.625, 0.8433], ["O", 0.2213, 0.0652, 0.0466], ["Sm", 0.3291, 0.2998, 0.3505], ["Sm", 0.6693, 0.336, 0.5646], ["O", 0.0349, 0.8606, 0.2816], ["Y", 0.2851, 0.757, 0.2065], ["Sm", 0.5285, 0.6394, 0.0153], ["O", 0.8586, 0.6199, 0.0007], ["O", 0.2524, 0.7532, 0.6845], ["Y", 0.3841, 0.8344, 0.5367], ["O", 0.1615, 0.3104, 0.016], ["Y", 0.0719, 0.9633, 0.9609], ["Sm", 0.9022, 0.9681, 0.1936], ["O", 0.9486, 0.5083, 0.7791], ["O", 0.6317, 0.5004, 0.1158], ["O", 0.9895, 0.9625, 0.7802], ["Y", 0.0593, 0.4922, 0.3294], ["O", 0.0541, 0.1302, 0.5484], ["O", 0.6486, 0.2032, 0.0931], ["Sm", 0.5463, 0.8042, 0.7752], ["Sm", 0.3608, 0.5159, 0.5616], ["Y", 0.3415, 0.916, 0.9664], ["O", 0.2729, 0.9928, 0.5535], ["O", 0.2452, 0.118, 0.3104], ["O", 0.6339, 0.3782, 0.3861], ["O", 0.5168, 0.977, 0.8936], ["O", 0.291, 0.4727, 0.7344], ["Sm", 0.4142, 0.1237, 0.5879], ["O", 0.4112, 0.2571, 0.929], ["Y", 0.1655, 0.2717, 0.6162], ["O", 0.4126, 0.7465, 0.8977], ["Sm", 0.6873, 0.9774, 0.4499], ["O", 0.9496, 0.8464, 0.0431], ["Sm", 0.1269, 0.1823, 0.1673], ["Sm", 0.6141, 0.2151, 0.289], ["Y", 0.5369, 0.3455, 0.0295], ["Y", 0.4506, 0.3506, 0.765], ["O", 0.1369, 0.5534, 0.965], ["Sm", 0.6477, 0.6303, 0.5442], ["O", 0.2829, 0.8571, 0.3642], ["O", 0.6317, 0.8011, 0.0772], ["Y", 0.5259, 0.5052, 0.2871], ["Sm", 0.0314, 0.4026, 0.9058], ["Sm", 0.7799, 0.7997, 0.9663], ["Sm", 0.2439, 0.1841, 0.8945], ["O", 0.3916, 0.5121, 0.9801], ["O", 0.3602, 0.5008, 0.3774], ["O", 0.7709, 0.995, 0.0427], ["O", 0.7824, 0.0291, 0.6171], ["O", 0.7793, 0.876, 0.3128], ["O", 0.6453, 0.6346, 0.3589], ["O", 0.9829, 0.1036, 0.0581], ["O", 0.7873, 0.164, 0.8277], ["O", 0.0663, 0.3757, 0.4904], ["O", 0.9339, 0.6191, 0.2351], ["O", 0.5255, 0.4588, 0.6073], ["Sm", 0.8624, 0.8695, 0.6643], ["Sm", 0.9276, 0.2351, 0.4122], ["O", 0.7532, 0.5066, 0.6374], ["O", 0.9996, 0.1009, 0.2981], ["Y", 0.7632, 0.5108, 0.8474], ["O", 0.0148, 0.8706, 0.5372], ["O", 0.2226, 0.988, 0.8357], ["O", 0.4134, 0.9084, 0.1426], ["O", 0.591, 0.0238, 0.2565], ["Y", 0.6018, 0.7893, 0.2633], ["Y", 0.8208, 0.4919, 0.1502], ["O", 0.4541, 0.668, 0.1951], ["O", 0.3273, 0.3198, 0.5341], ["O", 0.313, 0.2032, 0.7222], ["O", 0.6534, 0.6668, 0.8656], ["O", 0.1797, 0.3539, 0.2476], ["O", 0.0693, 0.2543, 0.7848], ["O", 0.1738, 0.6018, 0.2005], ["O", 0.5635, 0.2127, 0.6702], ["O", 0.5198, 0.8762, 0.4113], ["O", 0.9873, 0.6015, 0.473], ["Sm", 0.1206, 0.9881, 0.4056], ["Sm", 0.6446, 0.0602, 0.7607], ["O", 0.1931, 0.8044, 0.0322], ["O", 0.8579, 0.2939, 0.588], ["O", 0.4883, 0.698, 0.6186], ["O", 0.5148, 0.9587, 0.6395], ["Sm", 0.8195, 0.1851, 0.0044], ["O", 0.6103, 0.401, 0.8637], ["Sm", 0.4016, 0.0042, 0.3058], ["Sm", 0.9236, 0.1473, 0.6985], ["Y", 0.0352, 0.6823, 0.0818], ["Sm", 0.9202, 0.755, 0.3931], ["O", 0.7517, 0.1525, 0.4004], ["O", 0.7635, 0.7822, 0.5339], ["O", 0.7253, 0.8777, 0.7978], ["O", 0.864, 0.3764, 0.9956], ["Sm", 0.9364, 0.4765, 0.5997], ["O", 0.9156, 0.3734, 0.2753], ["O", 0.4692, 0.159, 0.4065], ["Y", 0.5916, 0.0032, 0.0708], ["Sm", 0.2523, 0.4568, 0.098], ["O", 0.4522, 0.3375, 0.206]]}, "structure_after_r2scan": {"lattice_angstrom": [[11.629, 0.028, -0.171], [0.028, 11.614, -0.172], [-0.171, -0.172, 11.924]], "sites_fractional": [["Y", 0.1595, 0.8873, 0.6826], ["Y", 0.2651, 0.6093, 0.8526], ["O", 0.2292, 0.0571, 0.0523], ["Sm", 0.3296, 0.3133, 0.3607], ["Sm", 0.6691, 0.3291, 0.5704], ["O", 0.0292, 0.8585, 0.281], ["Y", 0.2844, 0.7593, 0.2022], ["Sm", 0.5342, 0.6272, 0.0075], ["O", 0.8529, 0.6173, 0.005], ["O", 0.2464, 0.7203, 0.6935], ["Y", 0.3965, 0.8399, 0.514], ["O", 0.1709, 0.308, 0.0214], ["Y", 0.0765, 0.956, 0.961], ["Sm", 0.8999, 0.9689, 0.1902], ["O", 0.9487, 0.5174, 0.7888], ["O", 0.6303, 0.492, 0.1243], ["O", 0.9981, 0.9495, 0.7817], ["Y", 0.0538, 0.4971, 0.3311], ["O", 0.0632, 0.1431, 0.5471], ["O", 0.6492, 0.2052, 0.0917], ["Sm", 0.538, 0.794, 0.7663], ["Sm", 0.3575, 0.5329, 0.578], ["Y", 0.345, 0.9013, 0.9661], ["O", 0.2699, 0.9715, 0.5634], ["O", 0.243, 0.1276, 0.3208], ["O", 0.627, 0.4075, 0.4039], ["O", 0.5148, 0.9639, 0.8917], ["O", 0.2766, 0.4578, 0.7384], ["Sm", 0.4054, 0.1244, 0.5821], ["O", 0.4264, 0.2391, 0.9234], ["Y", 0.171, 0.2915, 0.6286], ["O", 0.4091, 0.7327, 0.8935], ["Sm", 0.6826, 0.9858, 0.4513], ["O", 0.9541, 0.8453, 0.0406], ["Sm", 0.1283, 0.1832, 0.1693], ["Sm", 0.6188, 0.2312, 0.2896], ["Y", 0.5334, 0.3423, 0.0315], ["Y", 0.4504, 0.3478, 0.7689], ["O", 0.1366, 0.5542, 0.9771], ["Sm", 0.6487, 0.617, 0.524], ["O", 0.2855, 0.8683, 0.3527], ["O", 0.6336, 0.8005, 0.0729], ["Y", 0.5231, 0.5161, 0.2832], ["Sm", 0.0326, 0.4009, 0.9111], ["Sm", 0.7787, 0.8008, 0.9584], ["Sm", 0.2497, 0.1751, 0.8957], ["O", 0.3882, 0.4995, 0.9728], ["O", 0.3709, 0.5134, 0.3919], ["O", 0.7656, 0.9951, 0.0303], ["O", 0.7844, 0.024, 0.6198], ["O", 0.7704, 0.8857, 0.3079], ["O", 0.6508, 0.6468, 0.3382], ["O", 0.9861, 0.0983, 0.0543], ["O", 0.7919, 0.1675, 0.8228], ["O", 0.0745, 0.3861, 0.4911], ["O", 0.9336, 0.6185, 0.2323], ["O", 0.5204, 0.4574, 0.6329], ["Sm", 0.8624, 0.8573, 0.6623], ["Sm", 0.936, 0.2435, 0.4175], ["O", 0.7527, 0.5069, 0.6425], ["O", 0.9965, 0.1029, 0.2978], ["Y", 0.7624, 0.5096, 0.846], ["O", 0.0177, 0.8686, 0.5386], ["O", 0.2269, 0.9723, 0.8395], ["O", 0.424, 0.902, 0.1367], ["O", 0.5935, 0.0388, 0.2467], ["Y", 0.598, 0.7981, 0.25], ["Y", 0.8191, 0.4928, 0.147], ["O", 0.447, 0.6637, 0.1854], ["O", 0.3291, 0.3204, 0.5433], ["O", 0.3113, 0.2014, 0.7221], ["O", 0.6529, 0.6631, 0.8595], ["O", 0.1748, 0.3626, 0.2528], ["O", 0.0768, 0.2529, 0.7889], ["O", 0.1713, 0.6097, 0.2088], ["O", 0.5581, 0.2103, 0.6741], ["O", 0.5171, 0.8885, 0.3939], ["O", 0.9691, 0.5997, 0.4697], ["Sm", 0.1207, 0.9872, 0.4124], ["Sm", 0.6432, 0.0557, 0.7624], ["O", 0.1953, 0.7997, 0.0343], ["O", 0.867, 0.2978, 0.5964], ["O", 0.4861, 0.6969, 0.5942], ["O", 0.5181, 0.9557, 0.6255], ["Sm", 0.8205, 0.1869, 0.0009], ["O", 0.6067, 0.4104, 0.8793], ["Sm", 0.3998, 0.0168, 0.2892], ["Sm", 0.9342, 0.1418, 0.6963], ["Y", 0.0321, 0.6821, 0.0875], ["Sm", 0.9075, 0.755, 0.3859], ["O", 0.7457, 0.1731, 0.4189], ["O", 0.755, 0.7814, 0.5236], ["O", 0.72, 0.8701, 0.7875], ["O", 0.8647, 0.3794, 0.9971], ["Sm", 0.9406, 0.4829, 0.6073], ["O", 0.9122, 0.3771, 0.2744], ["O", 0.4768, 0.1693, 0.4055], ["Y", 0.5908, 0.0074, 0.066], ["Sm", 0.2583, 0.4606, 0.1096], ["O", 0.4459, 0.3488, 0.2044]]}, "notes_on_the_results": {"known_limit": "Against 12 measured cases on GaN and SiC, ten of this method's conduction edges were within about 0.8 eV, as often high as low. MgO's was about 3 eV too low, and that of an oxide of Al and Ti 1.5 eV too high. So a change in the barrier for electrons between insulators was no better than predicting none. Where our DFT code holds a lanthanide's 4f shell in the core, it uses pslibrary's PAW files with an added f projector. That projector was set by agreement with VASP, so a repeat in VASP isn't wholly independent. "}, "run_times": ["r²SCAN and HSE06 on the channel's crystal in our DFT code (4 atoms): 11 s on 16 vCPUs (Intel Xeon).", "melt, quench and vibrations of the glass with PET-MAD, 6 runs (100 atoms): 1,349 to 2,291 s each on 4 vCPUs (AMD EPYC).", "r²SCAN relaxation of the glass in our DFT code, 6 runs (100 atoms): 119 to 836 s each on 16 vCPUs (AMD EPYC, Intel Xeon).", "levels of the glass in our DFT code, once with HSE06 and twice with dielectric-dependent PBE0, 6 runs (100 atoms): 245 to 994 s each on 16 vCPUs (AMD EPYC, Intel Xeon).", "melt and quench of the insulator on the channel with PET-MAD, 10 runs (277 atoms): 1,003 to 1,555 s each on 16 vCPUs (AMD EPYC).", "r²SCAN relaxation of the stack in our DFT code, 10 runs (367 atoms): 505 to 1,179 s each on 16 vCPUs (AMD EPYC, Intel Xeon)."]}